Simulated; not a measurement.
{"formula": "V2SbO6", "space_group": "P4_2nm", "property": "relaxed structure and formation energy", "method": {"name": "r²SCAN+U (U = 1 eV on V)", "program": "dft", "known_error": "On oxides and halides with a U in our tests, it missed measured formation enthalpies by 0.03 eV per atom and volumes by 1% on average. Its competing phases and elements may have used any of our builds. Put on one zero, their energies agreed within 0.13 meV per atom in nine of ten, but about one magnetic run in fifty ended in another state."}, "notes": ["A learned potential took the relaxation's first steps, and DFT finished it. No distortion of lower symmetry was looked for, except any that an order of spins or orbitals brings, so the crystal may be unstable against one.", "The values with spin–orbit coupling rest on a further run, with no atom moved and the spins started along c. All the others leave it out.", "The hull is built from a list of measured and predicted phases of these elements, in the same method. Most of those were relaxed by a learned potential and then loosely by DFT, which in a few left the potential's cell as it was.", "The energies of the metals with a U, and of O₂, F₂ and Cl₂, each have a shift that is fitted to measured formation enthalpies.", "A label such as V1 counts that element's sites, in the structure's order.", "The formation energy is relative to V's fitted energy, rhombohedral Sb and O₂'s fitted energy.", "Our list of phases has no other structure of this formula, so none was compared.", "In our tests on oxides, the gap in r²SCAN with a U missed measured ones by 0.5 eV on average, and was about as often too wide as too narrow.", "r²SCAN+U can choose the wrong magnetic order, or give one to a crystal that really has none.", "With a U, an order of the d orbitals can distort a crystal far more than it really does."], "caution": "Some of these results are doubtful; see the notes after them.", "structure": {"cell": {"a": 4.559, "c": 9.171}, "sites": [["V", "2a", 0, 0, 0], ["V", "2a", 0, 0, 0.3318], ["Sb", "2a", 0, 0, 0.6657], ["O", "4c", 0.1946, 0.1946, 0.1622], ["O", "4c", 0.1945, 0.1945, 0.8346], ["O", "4c", 0.2034, 0.2034, 0.5006]], "relaxed_in": "r²SCAN+U (U = 1 eV on V)", "before_relaxation": {"source": "a guess, made by putting other elements into another crystal's structure, and relaxing or resizing it with learned potentials", "space_group": "P4_2/mnm", "cell": {"a": 4.556, "c": 9.131}, "sites": [["V", "4e", 0, 0, 0.3338], ["Sb", "2a", 0, 0, 0], ["O", "4f", 0.3068, 0.3068, 0], ["O", "8j", 0.3015, 0.3015, 0.3322]]}}, "values": {"formation_energy_eV_per_atom": -2.218, "energy_above_hull_meV_per_atom": 0, "band_gap_eV": 0.36, "gap_is_direct": false, "least_direct_gap_eV": 0.44, "density_g_per_cm3": 5.57, "volume_Å3_per_atom": 10.59, "magnetic_order": "antiferromagnetic", "kind_of_order_is_decided_in_this_method": false, "net_moment_μB_per_formula_unit": 0.0, "formation_energy_with_spin_orbit_eV_per_atom": -2.214, "band_gap_with_spin_orbit_eV": 0.35, "dimensions_of_bonding": 3, "is_polar": false, "nearest_neighbours_Å": {"V–O": 1.91, "Sb–O": 1.97}, "neighbours": {"V1": "6 O (2 at 1.91, 2 at 1.95 and 2 at 1.97 Å) [VO₆ octahedron, angles 79 to 100°]", "V2": "6 O (2 at 1.97, 2 at 2.00 and 2 at 2.03 Å) [VO₆ octahedron, angles 78 to 101°]", "Sb": "6 O (2 at 1.97, 2 at 1.99 and 2 at 2.00 Å) [SbO₆ octahedron, angles 78 to 100°]", "O1": "2 V at 1.95 and 2.00 Å and 1 Sb at 1.97 Å", "O2": "2 V at 1.97 Å and 1 Sb at 1.99 Å", "O3": "2 V at 1.91 and 2.03 Å and 1 Sb at 2.00 Å"}, "shortest_distances_of_other_pairs_Å": {"V–V": 3.04, "V–Sb": 3.06}, "lowest_mixture_of_other_formulas": [{"formula": "VSbO4", "space_group": "I4_1md", "share_of_atoms": 0.667, "formation_energy_eV_per_atom": -2.094, "structure_is_from": "the Materials Project"}, {"formula": "VO2", "space_group": "P2_1/c", "share_of_atoms": 0.333, "formation_energy_eV_per_atom": -2.465, "structure_is_from": "our own calculations"}], "energy_above_that_mixture_meV_per_atom": -1}, "notes_on_the_results": {"notes": ["The crystal's structure is within 0.1 Å of space group P4_2/mnm.", "The crystal's relaxation began in space group P4_2/mnm with 18 atoms in the primitive cell, and didn't keep that symmetry.", "Through its 6 O, each V shares edges with 1 V and 1 Sb, and corners with 4 V (V–O–V 130°) and 4 Sb. Through its 6 O, Sb shares edges with 2 V, and corners with 8 V.", "The magnetic order is undecided, since the lowest states are too close to rank with confidence.", "The gap depends on the order: in r²SCAN+U and on the same k-points, another state, with a net moment of 3.0 μB per formula unit, has a gap that is 0.10 eV narrower.", "Occupations of the d shells' natural orbitals, out of 1 for each spin, with U = 1 eV on V: V2, majority 0.97, 0.92, 0.26, 0.24, 0.15 and minority 0.22, 0.21, 0.11, 0.08, 0.05; V1, majority 0.97, 0.35, 0.31, 0.30, 0.20 and minority 0.30, 0.28, 0.16 × 2, 0.08.", "The electrons with a U may settle in several states, and this is the lowest that a search found in this cell. The orbitals with a U have less symmetry than the starting structure, and the atoms were free to follow.", "The band gap is indirect, from Z to R. The least direct gap lies at Z."]}, "run_times": {"relaxation_and_ground_state": ["The learned potential PET-OMat, first guess at the structure, which DFT may not use (18 atoms): 11 s on 4 vCPUs (AMD EPYC).", "r²SCAN+U single point, 15 runs (18 atoms): from 10 s (100 k-points, light settings) to 38 s (100 k-points, spin-polarised, light settings) on 4 vCPUs (AMD EPYC), summing to 5.8 min.", "r²SCAN+U single point, 10 runs (spin-polarised): from 10 s (36 atoms, 75 k-points, light settings) to 46 s (72 atoms, 32 k-points, light settings) on 16 vCPUs (AMD EPYC), summing to 3.9 min.", "r²SCAN+U search for the lowest filling of the orbitals, 3 runs (18 atoms, 16 k-points, spin-polarised, light settings): 14 s to 2.8 min each on 4 vCPUs (AMD EPYC), summing to 4.2 min.", "r²SCAN+U relaxation, 9 runs (spin-polarised): from 12 s (18 atoms, 100 k-points, 2 steps) to 2.0 min (36 atoms, 60 k-points, 10 steps) on 16 vCPUs (AMD EPYC), summing to 4.8 min.", "r²SCAN+U single point with band energies, 2 runs (18 atoms, 192 k-points, spin-polarised): 25 s (bands at 33 k-points) and 36 s (bands at 113 k-points) on 16 vCPUs (AMD EPYC).", "r²SCAN+U single point with band energies (18 atoms, 64 k-points, bands at 12 k-points, spin-polarised): 18 s on 4 vCPUs (AMD EPYC).", "r²SCAN+U+SOC single point with band energies (18 atoms, 64 k-points, bands at 12 k-points): 17 s on 16 vCPUs (AMD EPYC).", "Together these used 3.4 vCPU-hours."]}}